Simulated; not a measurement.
{"formula": "Mn3GaC2", "space_group": "P6_3/mmc", "property": "orbital make-up of the electronic states", "method": {"name": "r²SCAN, with Löwdin's projections of the states", "program": "our DFT code", "known_error": "In our tests on 61 crystals, our DFT code and VASP agreed within 0.05 eV on a centre and 1 point on a share nine times in ten, but another choice of orbitals often changes a share by 10 to 60% of itself, and typically moves a centre by 0.1 eV, or by 0.3 for an early metal's d and 0.7 for a metal's p."}, "notes": ["Our DFT code projects the states on free atoms' orbitals, made orthogonal by Löwdin's method, and our own script averages over energy, so counts and shares are approximate.", "A shell's centre is the mean energy of the middle 80% of its filled states, over all its element's atoms, and its marks are the means around their 10% and 90% points. Its count includes its share of the bonds, so a formally empty shell has one too.", "Energies are from the Fermi level, and states are counted down to −12 eV, or −17 for Ga 4s, Ga 4p and C 2p. A shell may have gaps between its marks, so its centre is a mean and needn't be a level. Weight in a distant band can pull a mark far out, and the centre too.", "Densities of states are of both spins, and are converged to about 5%, except beside narrow peaks and in dips. Those at the Fermi level are averaged over about 0.1 eV, so beside a steep edge they take in its tail.", "The rest of the states lies in shells that aren't named, such as most elements' outer s, or in no orbital, as between the atoms. Most metals' empty p shells aren't projected on, so their neighbours' counts and shares take in part of that weight.", "The remaining notes are on the crystal's structure and ground state.", "r²SCAN can give a metal moments that are too large, or that the real one lacks, and can choose the wrong order."], "structure": {"cell": {"a": 2.925, "c": 16.991}, "sites": [["Mn", "2a", 0, 0, 0], ["Mn", "4f", "1/3", "2/3", 0.1279], ["Ga", "2b", 0, 0, 0.25], ["C", "4f", "1/3", "2/3", 0.5726]], "relaxed_in": "r²SCAN", "starting_structure": "a calculated one from the Open Quantum Materials Database"}, "values": {"filled_shells": {"Mn 3d": {"electrons_per_atom": 5.6, "centre_eV": -3.05, "lower_mark_eV": -5.8, "upper_mark_eV": -0.9}, "Ga 4s": {"electrons_per_atom": 1.2, "centre_eV": -6.72, "lower_mark_eV": -9.8, "upper_mark_eV": -3.0}, "Ga 4p": {"electrons_per_atom": 2.3, "centre_eV": -3.77, "lower_mark_eV": null, "upper_mark_eV": -0.9}, "C 2p": {"electrons_per_atom": 3.4, "centre_eV": -5.02, "lower_mark_eV": -7.0, "upper_mark_eV": -2.1}}, "states_at_the_fermi_level_per_eV_per_atom": 0.19, "mean_states_per_eV_per_atom_in_ranges_from_the_fermi_level": {"−1.5 to 0 eV": 0.51, "−0.3 to 0 eV": 0.23, "0 to 0.3 eV": 0.18, "0 to 1.5 eV": 0.57}, "shares_at_the_fermi_level_percent": {"Mn 3d": 70, "C 2p": 14, "Ga 4p": 11, "Ga 4s": 1, "the rest": 4}, "states_at_the_fermi_level_per_eV_per_atom_of_its_element": {"Mn 3d": 0.26, "Ga 4s": 0.016, "Ga 4p": 0.13, "C 2p": 0.077}}, "ground_state": {"method": "r²SCAN", "program": "our DFT code", "energy_above_hull_meV_per_atom": 47, "magnetic_order": "antiferromagnetic"}, "notes_on_the_results": {"notes": ["Part of Ga 4p lies far down, among the s bands, which pull its lower mark down to −8.6 eV, so that isn't given as a value.", "Within 1.5 eV of the Fermi level the density of states, per eV and atom and averaged over about 0.1 eV, is highest (1.23) at +1.20 eV. Within 1.5 eV of the Fermi level it is lowest (0.17) at +0.15 eV.", "The remaining notes are on the crystal's structure and ground state.", "Against the structure on which the magnetic orders were first compared, the lowest one's relaxation shifts atoms by up to 0.04 Å."]}, "run_times": {"this_property": ["Our DFT code, r²SCAN single point with density of states (12 atoms, 588 k-points, 2,704-point k-mesh for the density of states, spin-polarised): 42 s on 16 vCPUs (AMD EPYC)."]}}